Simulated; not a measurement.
{"layers_of": "iPr-amd", "formula": "C8H17N2", "series": "Only the coverage changes.", "abbreviations": {"iPr-amd": "N,N'-diisopropylacetamidinate, C8H17N2"}, "face": "NiSi(111)", "about": "Part of a network of reactions for the thermal atomic layer deposition of NiSi on itself. The slab was cut from the crystal at rev-vdW-DF2's lattice (a = 5.156, b = 3.364, c = 5.600 Å), and is 8.2 Å thick, with its lowest 57% of atoms held and Ni and Si outermost. In rev-vdW-DF2 it had the lowest surface energy, by only 1 to 3%, of 39 endings of 9 low-index faces that aren't polar, each in its smallest cell, at chemical potentials midway between those of the film's equilibria with its two neighbouring solids. In rev-vdW-DF2's tests of this slab with Cl, CO and an adatom, a finer k-mesh than the energies' moved an energy of adsorption by up to 0.01 eV (0.8%), a wider cell (where the site was the same) by 0.009 eV (0.7%), and more held layers by 0.03 eV (2.3%), where the percentages are of those energies' mean size.", "method": "Plane-wave PAW DFT in our DFT code. rev-vdW-DF2 made the structures and vibrations, from starts that learned potentials proposed, and r²SCAN+rVV10, optB88-vdW and RPBE are single points on those structures. optB88-vdW is close kin to rev-vdW-DF2, so their agreement shows little. RPBE has no dispersion, so it binds large fragments too weakly, to the slab and to each other. A star marks what is adsorbed. Energies are electronic, with no zero-point energy unless they say so. PET-MAD ran with D3 dispersion. The slab is Ni56Si64, with its lowest 68 atoms held, in a cell of 1.54 nm² by 27.5 Å, with a dipole correction. Its k-mesh is 2×2 shifted for structures and 3×3 shifted for energies, which are extrapolated from a Gaussian smearing of 0.2 eV. Each energy had a search for lower electronic states. rev-vdW-DF2's also tested for a magnet, and the other methods have spin only where it found one. Each layer is the lowest that was found with every copy whole and touching the slab, and with no atom of the slab over about 1.8 Å from its site. It has to repeat with the cell, so an order that doesn't fit is missed. Copies may not come within bonding distance, of about 1.25 single bonds, except by metal, Si or B atoms, or as bare P. Nothing here tests a layer against breaking up, or against a compound of the film. The cell holds only a few copies, and some counts can't pack evenly in it. So where the binding jumps, and by how much, depends on the cell as well as on the ligand. ", "known_errors": ["Against 9 binding energies of H, O and small molecules on Ru, Rh and Ir, derived from measurements, the mean absolute error was 0.33 eV (29% of the mean size) in rev-vdW-DF2, 0.49 (43%) in r²SCAN+rVV10, 0.33 (29%) in optB88-vdW and 0.29 (25%) in RPBE. In rev-vdW-DF2, all of them were too strong. RPBE's error is mostly that of NH₃ and two alkanes, which it binds too weakly or not at all. In rev-vdW-DF2, 7 differences between them of over 0.2 eV (0.61 on average) were 25% off, and 100% had the right sign. So rev-vdW-DF2 missed our pass mark (0.2 eV and 25%, with differences under 50% off and 85% right in sign). Trends between faces are barely tested. No measured case had a halogen, a precursor or a large ligand, or was on Mo or a compound.", "Against the 7 densest layers seen in vacuum on Ru and Rh, the mean absolute error was 0.10 of a layer (17% of the mean size) in rev-vdW-DF2, 0.14 (23%) in r²SCAN+rVV10, 0.10 (17%) in optB88-vdW and 0.08 (14%) in RPBE. Ours end where one more molecule binds by under 30 kT, partly at assumed temperatures, and Cl's and Br's were 56% and 31% too dense in rev-vdW-DF2, though slow sticking may limit the measured ones. Against 2 measured falls of binding with coverage on Ru, the mean absolute error was 0.18 eV (41% of the mean size) in rev-vdW-DF2, 0.15 (34%) in r²SCAN+rVV10, 0.18 (40%) in optB88-vdW and 0.07 (16%) in RPBE. So rev-vdW-DF2 met our pass mark (20% in the layers, and 0.2 eV and 50% in the falls). No measured case was of a large ligand, or on Mo or a compound.", "For 42 random fragments and faces, a search twice as long from another seed differed by 0.010 eV a copy on average over 216 counts (4% of their mean change with coverage), and 0.24 at worst, where no atom of the slab had moved by over 0.8 Å. Where one had, it was 0.037 eV a copy on average over 69 counts (11% of their mean change with coverage), and 0.23 at worst.", "In 54 random cases with no spin in the narrower cells, VASP's r²SCAN+rVV10 gave the changes in a copy's mean energy with coverage within 0.011 eV of this program's on average (2.4% of their mean size), and 0.05 eV at worst."], "search": "At each count the learned potential PET-MAD began 80 to 96 relaxations, of ordered and random arrangements and of changes to the lowest. Another learned potential also ranked the lowest, with short anneals. DFT relaxed up to 5 of each count, and a lower one may exist.", "reaction": "8 CH4(g) + 2 NH3(g) → iPr-amd* + 10.5 H2(g)", "how_to_read": "A further copy's energy is the mean for those added since the row before. Structures have z from the clean slab's highest atom, and leave out H. Distances between copies leave out H.", "clean_face_in_rev-vdW-DF2": {"sides_Å": [[12.78, 0.0], [-2.39, 12.08]], "repeats_of_its_smallest_cell": 4, "work_function_eV": 4.92, "highest_atoms_Å": "Ni 0.69 3.91 -1.69; Ni 6.48 6.93 -1.69; Ni -0.51 9.95 -1.69; Ni 7.68 0.89 -1.69; Ni 2.95 5.35 -1.38; Ni 8.74 8.37 -1.38; Ni 1.75 11.39 -1.38; Ni 9.93 2.33 -1.38; Si 2.22 7.40 -0.60; Si 8.01 10.42 -0.60; Si 3.42 1.36 -0.60; Si 9.21 4.38 -0.60; Ni 4.51 3.48 -0.51; Ni 10.30 6.50 -0.51; Ni 3.31 9.52 -0.51; Ni 11.50 0.46 -0.51; Si -0.56 5.36 -0.29; Si 5.24 8.38 -0.29; Si -1.75 11.40 -0.29; Si 6.43 2.34 -0.29; Si 4.90 5.86 -0.21; Si 10.69 8.88 -0.21; Si 3.70 11.90 -0.21; Si 11.89 2.84 -0.21; Ni 1.05 1.61 -0.25; Ni 6.84 4.63 -0.25; Ni -0.15 7.65 -0.25; Ni 5.65 10.67 -0.25; Si 2.29 3.52 0.00; Si 8.08 6.54 0.00; Si 1.09 9.56 0.00; Si 9.28 0.50 0.00"}, "layers": [{"copies": 1, "per_nm²": 0.6, "each_further_copy_eV": {"rev-vdW-DF2": 4.61, "r²SCAN+rVV10": 5.25, "optB88-vdW": 4.41, "RPBE": 8.19, "range": "3.78 eV, 67% of their mean size (0.84 eV without RPBE)", "signs": "agree"}, "in_rev-vdW-DF2": {"copies_by_their_bonds": {"C to 1 Si; N to 1 Si (×2)": 1}, "bonds_to_the_slab_Å": {"C–Si": "2.00", "N–Si": "1.75 to 1.76"}, "mean_bader_charge_e": -1.96, "work_function_eV": 4.18, "largest_move_of_a_slab_atom_Å": 0.39, "structure_Å": "C -1.36 11.60 2.59; C -1.02 10.59 1.49; N -1.99 9.47 1.40; C -2.59 8.94 2.66; C -2.18 7.49 2.94; C -4.11 9.11 2.69; N 0.39 10.12 1.55; C 1.03 9.92 2.87; C 1.86 8.63 2.92; C 1.90 11.12 3.26"}}, {"copies": 2, "per_nm²": 1.3, "each_further_copy_eV": {"rev-vdW-DF2": 4.89, "r²SCAN+rVV10": 5.74, "optB88-vdW": 4.63, "RPBE": 8.08, "range": "3.45 eV, 59% of their mean size (1.11 eV without RPBE)", "signs": "agree"}, "mean_of_all_copies_eV": {"rev-vdW-DF2": 4.75, "r²SCAN+rVV10": 5.5, "optB88-vdW": 4.52, "RPBE": 8.13}, "in_rev-vdW-DF2": {"copies_by_their_bonds": {"N to 1 Ni; N to 1 Si": 2}, "bonds_to_the_slab_Å": {"N–Ni": "2.01 to 2.03", "N–Si": "1.81 to 1.82"}, "to_the_nearest_other_copy_Å": "3.72", "mean_bader_charge_e": -0.71, "work_function_eV": 3.34, "largest_move_of_a_slab_atom_Å": 0.25, "structure_Å": "C 0.48 9.11 4.08; C 0.42 9.00 2.57; N 0.91 10.04 1.82; C 1.18 11.40 2.36; C 0.02 12.01 3.16; C 2.54 11.58 3.05; N -0.06 7.95 1.95; C -0.57 6.76 2.68; C 0.55 5.83 3.15; C -1.66 7.03 3.73; C 6.72 11.84 4.03; C 6.50 11.81 2.54; N 6.65 12.96 1.82; C 6.80 14.32 2.40; C 5.54 14.82 3.13; C 8.09 14.55 3.20; N 6.20 10.70 1.89; C 6.35 9.36 2.50; C 7.68 9.09 3.21; C 5.11 8.91 3.29"}}, {"copies": 3, "per_nm²": 1.9, "each_further_copy_eV": {"rev-vdW-DF2": 5.99, "r²SCAN+rVV10": 6.62, "optB88-vdW": 5.67, "RPBE": 10.74, "range": "5.07 eV, 70% of their mean size (0.95 eV without RPBE)", "signs": "agree"}, "mean_of_all_copies_eV": {"rev-vdW-DF2": 5.17, "r²SCAN+rVV10": 5.87, "optB88-vdW": 4.9, "RPBE": 9.0}, "in_rev-vdW-DF2": {"copies_by_their_bonds": {"N to 1 Ni; N to 1 Si": 3}, "bonds_to_the_slab_Å": {"N–Ni": "2.03 to 2.08", "N–Si": "1.83"}, "to_the_nearest_other_copy_Å": "3.17 to 3.24", "mean_bader_charge_e": -0.75, "work_function_eV": 2.92, "largest_move_of_a_slab_atom_Å": 0.4, "structure_Å": "C 0.34 9.10 4.11; C 0.33 9.00 2.61; N 1.01 9.93 1.87; C 1.93 10.94 2.46; C 1.28 12.04 3.31; C 3.16 10.31 3.09; N -0.30 8.03 1.98; C -1.21 7.07 2.67; C -0.51 5.80 3.15; C -2.12 7.62 3.78; C 6.78 11.99 4.07; C 6.48 11.87 2.59; N 6.52 13.02 1.83; C 5.94 14.30 2.32; C 4.70 14.08 3.20; C 6.88 15.34 2.91; N 6.23 10.73 2.00; C 6.50 9.42 2.64; C 7.98 9.09 2.58; C 6.01 9.12 4.07; C 1.93 3.32 4.16; C 1.81 3.13 2.66; N 1.22 2.08 2.13; C 0.56 1.18 3.12; C -0.80 1.74 3.53; C 0.37 -0.27 2.70; N 2.36 4.09 1.86; C 3.32 5.11 2.37; C 2.75 6.35 3.05; C 4.54 4.51 3.07"}}, {"copies": 4, "per_nm²": 2.6, "each_further_copy_eV": {"rev-vdW-DF2": 8.02, "r²SCAN+rVV10": 8.91, "optB88-vdW": 7.59, "RPBE": 11.19, "range": "3.60 eV, 40% of their mean size (1.32 eV without RPBE)", "signs": "agree"}, "mean_of_all_copies_eV": {"rev-vdW-DF2": 5.88, "r²SCAN+rVV10": 6.63, "optB88-vdW": 5.57, "RPBE": 9.55}, "in_rev-vdW-DF2": {"copies_by_their_bonds": {"N to 1 Si": 3, "N to 1 Ni; N to 1 Si": 1}, "bonds_to_the_slab_Å": {"N–Ni": "2.00", "N–Si": "1.82 to 1.84"}, "to_the_nearest_other_copy_Å": "3.27 to 3.31", "mean_bader_charge_e": -0.76, "work_function_eV": 3.95, "largest_move_of_a_slab_atom_Å": 0.3, "structure_Å": "C 2.57 6.13 2.32; C 2.39 4.79 2.95; N 2.30 3.67 2.08; C 2.47 2.42 2.90; C 3.94 2.29 3.30; C 1.92 1.12 2.36; N 2.35 4.58 4.22; C 2.56 5.55 5.27; C 3.89 5.23 5.96; C 1.41 5.45 6.28; C 7.65 9.13 2.24; C 7.35 7.77 2.79; N 7.75 6.65 2.02; C 7.78 5.42 2.88; C 8.85 4.40 2.53; C 6.42 4.75 3.02; N 6.86 7.59 3.97; C 6.64 8.72 4.86; C 7.91 9.00 5.68; C 5.49 8.38 5.82; C 7.25 1.06 2.61; C 8.67 1.07 3.06; N 9.63 0.86 2.07; C 11.05 0.95 2.52; C 11.46 -0.10 3.58; C 11.44 2.37 2.94; N 9.06 1.28 4.28; C 8.12 1.55 5.35; C 8.76 2.55 6.32; C 7.76 0.25 6.07; C 0.57 8.67 4.12; C 0.48 8.76 2.62; N -0.29 7.95 1.92; C -1.31 7.10 2.59; C -0.71 5.80 3.14; C -2.21 7.83 3.58; N 1.25 9.68 1.96; C 2.35 10.42 2.65; C 1.99 11.16 3.95; C 3.59 9.56 2.88"}}], "denser_layers": "The search stopped once further copies bound over 3.5 eV more weakly than a lone one on PET-MAD. The last rows may lie past any real saturation.", "whether_the_methods_agree_on_further_copies": {"margin_eV": 0.05, "on_each_member's_sign": {"agree": 4, "disagree": 0}, "on_each_pair's_order": {"agree": 5, "disagree": 1}}, "run_times": ["a search for a fragment's layers with the learned potential PET-MAD (228 atoms): 4,192 s on 16 vCPUs (AMD EPYC).", "anneals by molecular dynamics, and relaxations with a learned potential, and not DFT, 4 runs (147 to 228 atoms): 59 to 127 s each on one shared H100.", "relaxations with a learned potential, and not DFT, 4 runs (147 to 228 atoms): 2 to 3 s each on one shared H100.", "rev-vdW-DF2 relaxation of a slab in our DFT code, 18 runs (120 to 228 atoms): 55 to 1,530 s each on 16 vCPUs (AMD EPYC).", "rev-vdW-DF2 single point on a slab in our DFT code, with a search for lower electronic states, 4 runs (120 to 174 atoms): 36 to 1,047 s each on 16 vCPUs (AMD EPYC).", "r²SCAN+rVV10 single point on a slab in our DFT code, with a search for lower electronic states, 3 runs (120 to 174 atoms): 214 to 541 s each on 16 vCPUs (AMD EPYC).", "optB88-vdW single point on a slab in our DFT code, with a search for lower electronic states, 3 runs (120 to 174 atoms): 69 to 155 s each on 16 vCPUs (AMD EPYC).", "RPBE single point on a slab in our DFT code, with a search for lower electronic states, 3 runs (120 to 174 atoms): 54 to 115 s each on 16 vCPUs (AMD EPYC).", "rev-vdW-DF2 single point on a slab in our DFT code, with a search for lower electronic states, 2 runs (201 to 228 atoms): 303 to 322 s each on 32 vCPUs (AMD EPYC).", "r²SCAN+rVV10 single point on a slab in our DFT code, with a search for lower electronic states, 2 runs (201 to 228 atoms): 167 to 187 s each on 32 vCPUs (AMD EPYC).", "optB88-vdW single point on a slab in our DFT code, with a search for lower electronic states, 2 runs (201 to 228 atoms): 50 to 58 s each on 32 vCPUs (AMD EPYC).", "RPBE single point on a slab in our DFT code, with a search for lower electronic states, 2 runs (201 to 228 atoms): 45 to 47 s each on 32 vCPUs (AMD EPYC)."]}